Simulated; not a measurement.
{"formula": "Na2InNpSe4", "space_group": "P2/m", "property": "relaxed structure and formation energy", "method": {"name": "r²SCAN+rVV10", "program": "dft", "known_error": "On compounds of Pa to Cm in our tests, with or without rVV10, it missed over 50 measured formation enthalpies by 0.07 to 0.08 eV per atom and 147 volumes by 2.2% on average."}, "notes": ["A learned potential took the relaxation's first steps, and DFT finished it. No distortion of lower symmetry was looked for, except any that an order of spins or orbitals brings, so the crystal may be unstable against one.", "The values with spin–orbit coupling rest on a further run, with no atom moved and the spins started along c. All the others leave it out. With Pa to Cm we haven't tested the coupling's effect on the formation energy against measurement, and it can differ much between functionals and between programs.", "The hull is built from a list of measured and predicted phases of these elements, in the same method. Most of those were relaxed by a learned potential and then loosely by DFT, which in a few left the potential's cell as it was.", "In our tests the cohesive energies of Th to Cm missed by up to 1 eV per atom.", "The states at the Fermi level are averaged over about 0.1 eV.", "A label such as Na1 counts that element's sites, in the structure's order.", "The formation energy is relative to bcc Na, fcc In, α-Np and trigonal Se.", "Our list of phases has no other structure of this formula, so none was compared.", "A partly filled 5f shell has several states in r²SCAN, and a calculation can end in one that is up to 0.1 eV per atom above the lowest, with another gap and another ranking of the magnetic orders.", "The moments on neptunium are the spins alone, without the orbital moment, which opposes the spin and is usually as large or larger. The real moments on neptunium, and their order, may be quite different, or they may vanish.", "Neptunium has no stable isotope, so this crystal is radioactive.", "r²SCAN+rVV10 can give a metal moments that are too large, or that the real one lacks, and can choose the wrong order."], "caution": "Some of these results are doubtful; see the notes after them.", "structure": {"cell": {"a": 7.198, "b": 4.09, "c": 7.279, "beta": 109.24}, "sites": [["Na", "1a", 0, 0, 0], ["Na", "1e", 0.5, 0.5, 0], ["In", "1f", 0, 0.5, 0.5], ["Np", "1g", 0.5, 0, 0.5], ["Se", "2m", 0.2293, 0, 0.7266], ["Se", "2n", 0.247, 0.5, 0.2623]], "relaxed_in": "r²SCAN+rVV10", "before_relaxation": {"source": "a calculated one from the Alexandria database", "space_group": "P2/m", "cell": {"a": 7.281, "b": 4.142, "c": 7.365, "beta": 109.13}, "sites": [["Na", "1a", 0, 0, 0], ["Na", "1e", 0.5, 0.5, 0], ["In", "1f", 0, 0.5, 0.5], ["Np", "1g", 0.5, 0, 0.5], ["Se", "2m", 0.2401, 0, 0.7247], ["Se", "2n", 0.2578, 0.5, 0.2691]]}}, "values": {"formation_energy_eV_per_atom": -1.336, "energy_above_hull_meV_per_atom": 37, "cohesive_energy_eV_per_atom": 3.92, "band_gap_eV": 0.0, "states_at_fermi_level_per_eV_per_atom": 0.14, "unenhanced_sommerfeld_coefficient_mJ_per_K2_per_mol_of_atoms": 0.32, "density_g_per_cm3": 5.86, "volume_Å3_per_atom": 25.29, "magnetic_order": "ferromagnetic", "kind_of_order_is_decided_in_this_method": false, "net_moment_μB_per_formula_unit": 3.93, "formation_energy_with_spin_orbit_eV_per_atom": -1.313, "band_gap_with_spin_orbit_eV": 0.0, "states_at_fermi_level_with_spin_orbit_per_eV_per_atom": 0.15, "dimensions_of_bonding": 3, "is_polar": false, "nearest_neighbours_Å": {"In–Se": 2.8, "Np–Se": 2.9, "Na–Se": 2.96}, "neighbours": {"Na1": "6 Se (4 at 2.96 and 2 at 2.97 Å) [NaSe₆ octahedron, angles 85 to 95°]", "Na2": "6 Se (2 at 3.04 and 4 at 3.06 Å) [NaSe₆ octahedron, angles 84 to 96°]", "In": "6 Se (4 at 2.80 and 2 at 2.86 Å) [InSe₆ octahedron, angles 86 to 94°]", "Np": "6 Se (4 at 2.90 and 2 at 2.94 Å) [NpSe₆ octahedron, angles 86 to 94°]", "Se1": "2 In at 2.80 Å, 1 Np at 2.94 Å and 3 Na (1 at 2.97 and 2 at 3.06 Å)", "Se2": "1 In at 2.86 Å, 2 Np at 2.90 Å and 3 Na (2 at 2.96 and 1 at 3.04 Å)"}, "lowest_mixture_of_other_formulas": [{"formula": "NaInSe2", "space_group": "R-3m", "share_of_atoms": 0.5, "formation_energy_eV_per_atom": -1.013, "structure_is_from": "the Materials Project"}, {"formula": "NaNpSe2", "space_group": "R-3m", "share_of_atoms": 0.5, "formation_energy_eV_per_atom": -1.734, "structure_is_from": "OQMD"}], "energy_above_that_mixture_meV_per_atom": 37}, "notes_on_the_results": {"notes": ["Another state ties with parallel spins, which are shown by convention.", "Through its 6 Se, Na1 shares edges with 6 Na, 4 In and 2 Np, and corners with 6 Np. Through its 6 Se, Na2 shares edges with 6 Na, 2 In and 4 Np, and corners with 6 In. Through its 6 Se, In shares edges with 6 Na, 2 In and 4 Np, and corners with 6 Na. Through its 6 Se, Np shares edges with 6 Na, 4 In and 2 Np, and corners with 6 Na.", "The magnetic order is undecided, since the lowest states are too close to rank with confidence.", "It has no gap, as the valence and conduction bands overlap, by at least 0.63 eV. r²SCAN puts the filled 5f levels of neptunium too high and the empty ones too low, which can close a gap, and then makes its magnetic order unreliable.", "With spin–orbit coupling it has no gap, as the valence and conduction bands, of both spins together, overlap by at least 0.55 eV. Without it there is none, as they overlap by at least 0.63 eV. The two overlaps come from different k-points, so a change in them needn't all be the coupling's."]}, "run_times": {"relaxation_and_ground_state": ["The learned potential PET-OMat, first guess at the structure, which DFT may not use (8 atoms): 7 s on 4 vCPUs (AMD EPYC).", "r²SCAN+rVV10 single point (8 atoms, 54 k-points, spin-polarised): 37 s on 4 vCPUs (AMD EPYC).", "r²SCAN+rVV10 single point, 17 runs (spin-polarised): from 19 s (8 atoms, 240 k-points, light settings) to 4.7 min (32 atoms, 63 k-points, light settings) on 16 vCPUs (Intel Xeon), summing to 18 min.", "r²SCAN+rVV10 relaxation (8 atoms, 200 k-points, spin-polarised, 7 steps): 4.2 min on 16 vCPUs (Intel Xeon).", "r²SCAN+rVV10 single point with band energies, 3 runs (8 atoms, 432 k-points, spin-polarised): from 62 s (bands at 324 k-points) to 74 s (bands at 11 k-points) on 16 vCPUs, summing to 3.4 min.", "r²SCAN+rVV10 single point with density of states (8 atoms, 96 k-points, 768-point k-mesh for the density of states, spin-polarised): 46 s on 16 vCPUs (Intel Xeon).", "r²SCAN+rVV10+SOC single point with density of states (8 atoms, 96 k-points, 768-point k-mesh for the density of states): 5.6 min on 16 vCPUs (Intel Xeon).", "r²SCAN+rVV10+SOC single point with band energies (8 atoms, 96 k-points, bands at 19 k-points): 3.6 min on 16 vCPUs (Intel Xeon).", "Together these used 9.6 vCPU-hours."]}}